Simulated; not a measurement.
{"formula": "BaSrFe4O8", "space_group": "P-31m", "property": "altermagnetism and spin splitting", "method": {"name": "r²SCAN+U (U = 2.5 eV on Fe)", "program": "dft", "known_error": "Its classing of a given order agreed with a second analysis for all 137 antiferromagnets in our tests, and r²SCAN overstated the largest splitting by 40% in the one metal that we set against photoemission (Yang et al., arXiv:2405.12575)."}, "notes": ["A mean splitting is over a k-mesh with points where symmetry allows no splitting, which in our tests made it typically 5% too low, and can hide most of a small one.", "The search can miss an order that alternates from cell to cell, which would be no altermagnet. In our tests on 166 altermagnets that such a search had put below all other sorts of order, a missed one cut that lead by over 25% in a quarter of them, and lay below the altermagnet in two.", "The remaining notes are on the crystal's structure and ground state.", "In our tests on oxides, the gap in r²SCAN with a U missed measured ones by 0.5 eV on average, and was about as often too wide as too narrow.", "r²SCAN+U can choose the wrong magnetic order, or give one to a crystal that really has none."], "caution": "The crystal's structure or ground state is in some doubt; see the notes after the results.", "structure": {"cell": {"a": 5.457, "c": 8.085}, "sites": [["Ba", "1a", 0, 0, 0], ["Sr", "1b", 0, 0, 0.5], ["Fe", "4h", "1/3", "2/3", 0.2283], ["O", "2c", "1/3", "2/3", 0], ["O", "6k", 0.3389, 0, 0.2901]], "relaxed_in": "r²SCAN+U (U = 2.5 eV on Fe)", "starting_structure": "a measured one from the Crystallography Open Database"}, "values": {"is_altermagnet": true, "largest_spin_moment_within_a_sphere_μB": 3.65, "wave_type": "g", "mean_splitting_in_the_top_1_eV_of_filled_states_eV": 0.014, "mean_splitting_in_the_bottom_1_eV_of_empty_states_eV": 0.007, "largest_splitting_in_those_filled_states_eV": 0.081, "is_clearly_below_other_sorts_of_order": false, "best_other_order_less_best_altermagnet_meV_per_magnetic_atom": 0.1}, "ground_state": {"method": "r²SCAN+U", "program": "dft", "energy_above_hull_meV_per_atom": 0, "magnetic_order": "antiferromagnetic"}, "notes_on_the_results": {"notes": ["In the calculated order, spins are opposed in all of the Fe–Fe pairs at 3.15 Å and in all at 3.69 Å. The real crystal's pattern can be another.", "It is an altermagnet, of g-wave type. No translation or inversion takes one spin's atoms to the other's, but a twofold rotation does. So the two spins' bands are split, with a sign that changes across four surfaces through Γ. Of the orders that were searched, the best that isn't an altermagnet lies within 0.5 meV per Fe of it, which is too close to rank. That compares the best order of each sort on the structure and k-points of the search's rougher runs, and so leaves out what each gains by relaxing. Some planes of its magnetic atoms lie 4.4 Å apart, and with the spins reversed in every other period across those it would be no altermagnet. With no atom moved, that order lies within 0.5 meV per Fe of it, which is too close to rank. The energy that is given for the best other order counts that one too.", "The splittings leave out spin–orbit coupling, and are between each band and the same band of the other spin at its k-point. The largest splitting found in the top 1 eV of the filled states is 0.081 eV, between −0.26 and −0.18 eV from the valence top, at a point near k = (0.38, 0, 0.3). Bands are paired in order of energy, which understates a splitting where they cross. Here k is in the reciprocal axes of the conventional cell.", "The remaining notes are on the crystal's structure and ground state.", "Learned potentials relaxed some other structures of this formula and put them higher, and DFT didn't calculate them, so one may still be lower."]}, "run_times": {"this_property": ["r²SCAN+U single point (14 atoms, 100 k-points, spin-polarised): 13 s on 4 vCPUs (AMD EPYC).", "r²SCAN+U single point (28 atoms, 50 k-points, spin-polarised): 11 s on 16 vCPUs (AMD EPYC).", "Together these used 3.8 vCPU-minutes."]}}